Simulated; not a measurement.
{"formula": "CdZrF6", "space_group": "Fm-3m", "property": "relaxed structure and formation energy", "method": {"name": "r²SCAN", "program": "dft", "known_error": "On oxides and halides in our tests, it missed measured formation enthalpies by 0.07 eV per atom and volumes by 1% on average. Its competing phases and elements may have used one too. Put on one zero, their energies agreed within 0.13 meV per atom in nine of ten, but about one magnetic run in fifty ended in another state."}, "notes": ["A learned potential took the relaxation's first steps, and DFT finished it. No distortion of lower symmetry was looked for, except any that an order of spins or orbitals brings, so the crystal may be unstable against one.", "The hull is built from a list of measured and predicted phases of these elements, in the same method. Most of those were relaxed by a learned potential and then loosely by DFT, which in a few left the potential's cell as it was.", "In our tests the cohesive energies of 22 transition metals missed by 0.4 eV per atom on average, and a compound carries its elements' errors in proportion.", "The formation energy is relative to hcp Cd, ω-Zr (lower in r²SCAN than its usual form) and F₂ molecules.", "The gap of a halide in r²SCAN is typically 25 to 35% too narrow, by our tests."], "caution": "Some of these results are doubtful; see the notes after them.", "values": {"formation_energy_eV_per_atom": -3.435, "energy_above_hull_meV_per_atom": 37, "cohesive_energy_eV_per_atom": 4.94, "band_gap_eV": 6.84, "gap_is_direct": false, "least_direct_gap_eV": 7.2, "density_g_per_cm3": 3.48, "volume_Å3_per_atom": 18.94, "magnetic_order": "none", "dimensions_of_bonding": 3, "is_polar": false, "nearest_neighbours_Å": {"Zr–F": 2.01, "Cd–F": 2.22}, "neighbours": {"Cd": "6 F at 2.22 Å [CdF₆ octahedron]", "Zr": "6 F at 2.01 Å [ZrF₆ octahedron]", "F": "1 Zr at 2.01 Å and 1 Cd at 2.22 Å (Zr–F–Cd 180°)"}, "lowest_mixture_of_other_formulas": [{"formula": "Cd5Zr3F22", "space_group": "P2_12_12", "share_of_atoms": 0.75, "formation_energy_eV_per_atom": -3.281, "structure_is_by_analogy": true}, {"formula": "ZrF4", "space_group": "P2_1/c", "share_of_atoms": 0.25, "formation_energy_eV_per_atom": -4.045, "structure_is_from": "the Materials Project"}], "energy_above_that_mixture_meV_per_atom": 37}, "structure": {"cell": {"a": 8.463}, "sites": [["Cd", "4a", 0, 0, 0], ["Zr", "4b", 0.5, 0.5, 0.5], ["F", "24e", 0.2621, 0, 0]], "relaxed_in": "r²SCAN", "before_relaxation": {"source": "a calculated one from the Open Quantum Materials Database", "space_group": "Fm-3m", "cell": {"a": 8.347}, "sites": [["Cd", "4a", 0, 0, 0], ["Zr", "4b", 0.5, 0.5, 0.5], ["F", "24e", 0.2598, 0, 0]]}}, "notes_on_the_results": {"notes": ["Through its 6 F, Cd shares corners with 6 Zr. Through its 6 F, Zr shares corners with 6 Cd.", "Another structure of this formula, one built by analogy with a form of CdTiF₆, in space group R-3, is level with the crystal, and has nearly the same volume.", "The relaxed crystal is itself among the listed phases, one built by analogy.", "No moments survive from a start with parallel spins.", "The band gap is indirect, from L to Γ. The least direct gap lies at Γ."]}, "run_times": {"relaxation_and_ground_state": ["r²SCAN single point, 2 runs (8 atoms): 7 s (7×7×7 k-mesh) and 8 s (4×4×4 k-mesh, spin-polarised) on 4 vCPUs (AMD EPYC).", "r²SCAN relaxation (8 atoms, 4×4×4 k-mesh, 4 steps): 7 s on 4 vCPUs (AMD EPYC).", "r²SCAN single point with band energies, 3 runs (8 atoms, 4×4×4 k-mesh): from 6 s (bands at 11 k-points) to 8 s (bands at 33 k-points) on 4 vCPUs (AMD EPYC), summing to 21 s.", "Together these used 2.9 vCPU-minutes."]}}